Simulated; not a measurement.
{"material": "amorphous Al₀.₈Lu₀.₂O₁.₅ on GaN", "family": "amorphous insulators on GaN and silicon carbide", "design": {"channel": "GaN", "host": "Al", "guest": "Lu", "share": 0.2, "nitrogen": 0}, "what": "one cell of amorphous Al₀.₈Lu₀.₂O₁.₅", "formula": "Al37Lu9O69", "method": "Quenched from the melt with the learned potential PET-MAD, which also gave the vibrations, and relaxed with its cell in r²SCAN (our DFT code). The gap with vibrations is from one snapshot, so its difference from the gap at rest is noisy. A gap is at Γ. It passes over one filled level for every 20 anions, and up to as many empty ones that are spread over fewer than ten atoms. Our DFT code is version 0.2.0, and VASP is version 6.6.1, in our patched build r10. PET-MAD gives forces in two ways, as the gradient of its energy and by a quicker direct prediction, which needn't agree with it. This cell was quenched with the gradient, and the glasses in the method's own check against measurements with the direct forces. The optical permittivity is from r²SCAN in VASP.", "check_against_measurements": {"summary": "Barriers for holes were compared with 18 photoemission values from three groups, mostly of simple oxides on GaN. A change of insulator within one group's values was 0.63 eV off, against 1.03 eV for predicting no change, but among the metal oxides alone it was hardly better than predicting no change. Barriers for electrons failed the same check (1.6 eV off, no better than no change), and oxynitrides, the interface's own dipole and the other properties are unchecked.", "properties": {"barrier for holes": {"bar": "missed, with an error in a change of 0.63 eV, where 0.5 was allowed and predicting no change gives 1.03", "least_change_taken_as_resolved": "0.65 eV"}}, "failed": {"barrier for electrons": "an error in a change of 1.63 eV, against a bar of 0.50 and 1.60 for predicting no change"}}, "known_limit": "Against 12 measured cases on GaN and SiC, ten of this method's conduction edges were within about 0.8 eV, as often high as low. MgO's was about 3 eV too low, and that of an oxide of Al and Ti 1.5 eV too high. So a change in the barrier for electrons between insulators was no better than predicting none.", "caveats": ["By our own rule, a cell is partly crystallised if its cations' strongest Bragg peak is over half a perfect crystal's. Glassy ones have 0.15 to 0.4 of it, and some lie between.", "The hybrid's gaps of these glasses can miss those of real films by about 2 eV either way. Silica's is 9.9 eV against a measured 8.9 (Afanas'ev and Stesmans, 2000), and MgO's barriers on GaN are 2.3 eV for holes and 0.1 for electrons, against a measured 1.2 and 2.8 (Supardan and colleagues, 2019)."], "quench_ps": 13.8, "partly_crystallised": false, "density_g_cm3": 4.326, "optical_permittivity_zz": 2.788, "gap_ev": {"r2scan": 4.197, "hse06": 5.321, "dielectric_dependent_pbe0": 7.124, "dielectric_dependent_pbe0_with_vibrations": 6.809}, "cations": {"Al": {"anions_around": 4.459, "median_bond_angstrom": 1.803}, "Lu": {"anions_around": 5.667, "median_bond_angstrom": 2.232}}, "largest_force_left_ev_angstrom": 0.055, "structure_from_learned_potential": {"lattice_angstrom": [[11.23, 0.0, 0.0], [0.0, 11.23, 0.0], [0.0, 0.0, 11.23]], "sites_fractional": [["O", 0.3228, 0.9003, 0.659], ["Al", 0.5027, 0.9873, 0.8603], ["O", 0.105, 0.9626, 0.7757], ["O", 0.9226, 0.5784, 0.6033], ["Al", 0.6553, 0.1456, 0.0211], ["O", 0.665, 0.2976, 0.0062], ["Lu", 0.8487, 0.9319, 0.0148], ["Lu", 0.9519, 0.5709, 0.2008], ["Al", 0.3686, 0.9056, 0.2916], ["O", 0.3181, 0.8887, 0.4427], ["O", 0.0765, 0.9497, 0.3244], ["Al", 0.7129, 0.4737, 0.2651], ["O", 0.2627, 0.8512, 0.1848], ["Al", 0.3606, 0.1738, 0.9345], ["O", 0.9111, 0.1423, 0.3453], ["Lu", 0.3773, 0.5057, 0.5511], ["Al", 0.3862, 0.2172, 0.3948], ["Al", 0.1805, 0.2549, 0.5772], ["O", 0.8237, 0.5138, 0.3783], ["Al", 0.4919, 0.5619, 0.1426], ["O", 0.2746, 0.1471, 0.5099], ["O", 0.874, 0.373, 0.764], ["O", 0.2132, 0.2477, 0.9156], ["O", 0.7126, 0.4446, 0.5958], ["O", 0.5134, 0.8264, 0.3097], ["Al", 0.9174, 0.7289, 0.8599], ["O", 0.7417, 0.914, 0.3211], ["O", 0.5894, 0.8733, 0.5449], ["Al", 0.8199, 0.7893, 0.3623], ["O", 0.1007, 0.6253, 0.1012], ["O", 0.6678, 0.2289, 0.7197], ["Al", 0.144, 0.3197, 0.2967], ["O", 0.6855, 0.6522, 0.6564], ["O", 0.4648, 0.4192, 0.0737], ["O", 0.5179, 0.1096, 0.9587], ["O", 0.0643, 0.6567, 0.7606], ["O", 0.104, 0.2, 0.1926], ["Al", 0.8484, 0.0969, 0.4873], ["Al", 0.2473, 0.9202, 0.7966], ["O", 0.5705, 0.5298, 0.2693], ["O", 0.4901, 0.4691, 0.6844], ["Al", 0.2963, 0.7712, 0.5585], ["Al", 0.1193, 0.2727, 0.0468], ["O", 0.7558, 0.0739, 0.931], ["Al", 0.0443, 0.8976, 0.4651], ["Al", 0.619, 0.0256, 0.5459], ["Lu", 0.7193, 0.8325, 0.6919], ["O", 0.6947, 0.8586, 0.0945], ["O", 0.5479, 0.6665, 0.0454], ["O", 0.6178, 0.9939, 0.7582], ["O", 0.9175, 0.8004, 0.4856], ["Al", 0.9957, 0.7252, 0.617], ["O", 0.2188, 0.3888, 0.1049], ["O", 0.9245, 0.746, 0.252], ["Al", 0.635, 0.7732, 0.9788], ["Al", 0.3486, 0.0088, 0.5423], ["O", 0.89, 0.5735, 0.8747], ["O", 0.2525, 0.5262, 0.8967], ["O", 0.6361, 0.0945, 0.1743], ["O", 0.2817, 0.6409, 0.6591], ["Al", 0.0154, 0.0758, 0.2506], ["Al", 0.7756, 0.5791, 0.5256], ["O", 0.6417, 0.4754, 0.8652], ["Al", 0.238, 0.3794, 0.8182], ["Al", 0.0204, 0.0584, 0.6952], ["O", 0.3467, 0.0326, 0.8543], ["O", 0.3432, 0.6129, 0.1287], ["O", 0.7675, 0.0232, 0.6117], ["O", 0.499, 0.2446, 0.2639], ["Lu", 0.0744, 0.8267, 0.1539], ["O", 0.4264, 0.3034, 0.8592], ["Lu", 0.9084, 0.336, 0.3918], ["O", 0.7063, 0.6947, 0.4302], ["Al", 0.9964, 0.2719, 0.8046], ["Al", 0.2174, 0.6528, 0.8008], ["O", 0.2818, 0.349, 0.6646], ["Lu", 0.3781, 0.7876, 0.0446], ["O", 0.984, 0.2987, 0.9687], ["O", 0.904, 0.1325, 0.7748], ["O", 0.1046, 0.3108, 0.4519], ["Al", 0.4591, 0.1007, 0.1793], ["O", 0.0934, 0.199, 0.6923], ["Al", 0.5575, 0.7574, 0.4443], ["Al", 0.6495, 0.1994, 0.3002], ["O", 0.8602, 0.2439, 0.5489], ["Al", 0.3691, 0.3278, 0.1635], ["O", 0.4801, 0.0912, 0.575], ["Al", 0.7457, 0.0958, 0.7678], ["O", 0.4256, 0.6812, 0.4919], ["O", 0.6786, 0.1202, 0.4315], ["O", 0.3562, 0.186, 0.0932], ["O", 0.7576, 0.7846, 0.8839], ["Al", 0.5436, 0.3772, 0.9418], ["O", 0.7925, 0.5052, 0.1289], ["O", 0.0283, 0.4162, 0.2643], ["Al", 0.6212, 0.9124, 0.2208], ["O", 0.3903, 0.0668, 0.3205], ["O", 0.5117, 0.844, 0.911], ["O", 0.9907, 0.0237, 0.5446], ["O", 0.2621, 0.7838, 0.8818], ["Lu", 0.8125, 0.4203, 0.9599], ["O", 0.0862, 0.4102, 0.7798], ["O", 0.4462, 0.3294, 0.4898], ["Al", 0.9714, 0.5157, 0.7495], ["O", 0.9054, 0.8059, 0.7192], ["O", 0.7401, 0.3207, 0.2873], ["Al", 0.7783, 0.3172, 0.6538], ["O", 0.4668, 0.9468, 0.1433], ["O", 0.2983, 0.3211, 0.3059], ["O", 0.9792, 0.9991, 0.1223], ["Al", 0.6307, 0.5214, 0.7154], ["O", 0.1297, 0.7877, 0.5454], ["Lu", 0.4791, 0.2709, 0.6632], ["Al", 0.2233, 0.5412, 0.059], ["O", 0.9789, 0.8036, 0.9808]]}, "structure_after_r2scan": {"lattice_angstrom": [[11.302, 0.076, -0.064], [0.076, 11.335, 0.096], [-0.064, 0.096, 11.02]], "sites_fractional": [["O", 0.325, 0.9028, 0.6588], ["Al", 0.5013, 0.989, 0.856], ["O", 0.1053, 0.9648, 0.7784], ["O", 0.9227, 0.5822, 0.6027], ["Al", 0.6537, 0.1421, 0.0185], ["O", 0.665, 0.2927, 0.0043], ["Lu", 0.845, 0.9253, 0.0247], ["Lu", 0.9484, 0.5746, 0.1942], ["Al", 0.3715, 0.9048, 0.2898], ["O", 0.3174, 0.8869, 0.4407], ["O", 0.0783, 0.9497, 0.3245], ["Al", 0.7119, 0.4725, 0.2644], ["O", 0.266, 0.849, 0.1837], ["Al", 0.3602, 0.1737, 0.9335], ["O", 0.9085, 0.1403, 0.34], ["Lu", 0.3759, 0.5068, 0.5486], ["Al", 0.3886, 0.2158, 0.4005], ["Al", 0.1799, 0.2567, 0.5765], ["O", 0.8242, 0.5108, 0.3769], ["Al", 0.4913, 0.5588, 0.1421], ["O", 0.2718, 0.1483, 0.5097], ["O", 0.8743, 0.3755, 0.7613], ["O", 0.2139, 0.2494, 0.9156], ["O", 0.7117, 0.4475, 0.5938], ["O", 0.5152, 0.8244, 0.3106], ["Al", 0.9168, 0.725, 0.8643], ["O", 0.7433, 0.9171, 0.3183], ["O", 0.5911, 0.8756, 0.5451], ["Al", 0.8213, 0.7928, 0.362], ["O", 0.1046, 0.6275, 0.1061], ["O", 0.6702, 0.2303, 0.7177], ["Al", 0.1456, 0.323, 0.2923], ["O", 0.6845, 0.6531, 0.6564], ["O", 0.4658, 0.417, 0.0753], ["O", 0.5178, 0.1103, 0.9527], ["O", 0.0638, 0.6548, 0.7633], ["O", 0.1056, 0.1997, 0.1936], ["Al", 0.8453, 0.0974, 0.4861], ["Al", 0.2476, 0.9218, 0.7961], ["O", 0.5707, 0.5288, 0.2721], ["O", 0.4916, 0.4678, 0.6836], ["Al", 0.2984, 0.7731, 0.5603], ["Al", 0.1199, 0.2736, 0.0463], ["O", 0.7531, 0.0659, 0.931], ["Al", 0.0444, 0.9009, 0.4685], ["Al", 0.618, 0.0271, 0.5565], ["Lu", 0.7212, 0.831, 0.6935], ["O", 0.688, 0.8525, 0.097], ["O", 0.5448, 0.6633, 0.0424], ["O", 0.6135, 0.0003, 0.7492], ["O", 0.9197, 0.8052, 0.4862], ["Al", 0.9963, 0.7267, 0.6185], ["O", 0.2182, 0.388, 0.1074], ["O", 0.9243, 0.748, 0.2508], ["Al", 0.6328, 0.7692, 0.9787], ["Al", 0.3488, 0.0096, 0.5351], ["O", 0.8925, 0.5705, 0.8797], ["O", 0.2513, 0.5252, 0.8977], ["O", 0.6339, 0.0935, 0.175], ["O", 0.2815, 0.6413, 0.6593], ["Al", 0.017, 0.0762, 0.2485], ["Al", 0.7774, 0.5788, 0.5241], ["O", 0.6415, 0.4738, 0.8661], ["Al", 0.2367, 0.3814, 0.8176], ["Al", 0.0198, 0.0622, 0.6973], ["O", 0.3443, 0.033, 0.8556], ["O", 0.3438, 0.6105, 0.1303], ["O", 0.7717, 0.0216, 0.6153], ["O", 0.4984, 0.2419, 0.2666], ["Lu", 0.0783, 0.8269, 0.1565], ["O", 0.4253, 0.3046, 0.8598], ["Lu", 0.9102, 0.3323, 0.3831], ["O", 0.7101, 0.6972, 0.4291], ["Al", 0.9964, 0.2736, 0.8032], ["Al", 0.2163, 0.6531, 0.8018], ["O", 0.2799, 0.351, 0.6628], ["Lu", 0.3794, 0.7857, 0.0433], ["O", 0.9838, 0.2976, 0.9687], ["O", 0.9041, 0.1366, 0.7767], ["O", 0.1029, 0.3137, 0.4489], ["Al", 0.4599, 0.1007, 0.1837], ["O", 0.0922, 0.2005, 0.692], ["Al", 0.5607, 0.7575, 0.4491], ["Al", 0.6499, 0.1989, 0.3007], ["O", 0.8581, 0.2447, 0.5447], ["Al", 0.3713, 0.3253, 0.1657], ["O", 0.4771, 0.0953, 0.5687], ["Al", 0.7481, 0.0957, 0.767], ["O", 0.4302, 0.6832, 0.4968], ["O", 0.6787, 0.1194, 0.4354], ["O", 0.3579, 0.1861, 0.0941], ["O", 0.7563, 0.7798, 0.8865], ["Al", 0.5434, 0.3762, 0.9416], ["O", 0.7885, 0.5052, 0.126], ["O", 0.0275, 0.4171, 0.2542], ["Al", 0.6186, 0.9119, 0.2222], ["O", 0.3935, 0.0643, 0.3272], ["O", 0.5124, 0.8461, 0.9085], ["O", 0.9898, 0.0266, 0.5448], ["O", 0.2617, 0.7831, 0.8808], ["Lu", 0.8115, 0.4153, 0.9597], ["O", 0.0853, 0.4103, 0.7784], ["O", 0.4456, 0.3316, 0.4901], ["Al", 0.9715, 0.5163, 0.7503], ["O", 0.9053, 0.8036, 0.7222], ["O", 0.7375, 0.3196, 0.2842], ["Al", 0.7785, 0.3189, 0.6507], ["O", 0.4649, 0.9499, 0.1444], ["O", 0.2987, 0.3185, 0.3079], ["O", 0.9833, 1.0, 0.118], ["Al", 0.6296, 0.5224, 0.7136], ["O", 0.1305, 0.7901, 0.5497], ["Lu", 0.4813, 0.2715, 0.665], ["Al", 0.2234, 0.5406, 0.062], ["O", 0.9757, 0.7998, 0.9861]]}, "run_times": ["r²SCAN and HSE06 on the channel's crystal in our DFT code (4 atoms): 11 s on 16 vCPUs (Intel Xeon).", "melt and quench of the insulator on the channel with PET-MAD, 10 runs (302 atoms): 816 to 1,777 s each on 16 vCPUs (AMD EPYC, Intel Xeon).", "r²SCAN relaxation of the stack in our DFT code, 10 runs (392 atoms): 327 to 624 s each on 16 vCPUs (AMD EPYC, Intel Xeon).", "melt, quench and vibrations of the glass with PET-MAD, on its energy's gradient, 6 runs (115 atoms): 3,887 to 4,027 s each on 4 vCPUs (AMD EPYC).", "r²SCAN relaxation of the glass in our DFT code, 6 runs (115 atoms): 118 to 233 s each on 16 vCPUs (AMD EPYC, Intel Xeon).", "levels of the glass in our DFT code, once with HSE06 and twice with dielectric-dependent PBE0, 6 runs (115 atoms): 235 to 729 s each on 16 vCPUs (AMD EPYC, Intel Xeon)."]}